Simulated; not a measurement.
{"formula": "Pd6SnSb2", "space_group": "P-62m", "property": "orbital make-up of the electronic states", "method": {"name": "r²SCAN, with Löwdin's projections of the states", "program": "our DFT code", "known_error": "In our tests on 61 crystals, our DFT code and VASP agreed within 0.05 eV on a centre and 1 point on a share nine times in ten, but another choice of orbitals often changes a share by 10 to 60% of itself, and typically moves a centre by 0.1 eV, or by 0.3 for an early metal's d and 0.7 for a metal's p."}, "notes": ["Our DFT code projects the states on free atoms' orbitals, made orthogonal by Löwdin's method, and our own script averages over energy, so counts and shares are approximate.", "A shell's centre is the mean energy of the middle 80% of its filled states, over all its element's atoms, and its marks are the means around their 10% and 90% points. Its count includes its share of the bonds, so a formally empty shell has one too.", "Energies are from the Fermi level, and states are counted down to −12 eV, or −17 for Sn 5s, Sn 5p, Sb 5s and Sb 5p. A shell may have gaps between its marks, so its centre is a mean and needn't be a level. Weight in a distant band can pull a mark far out, and the centre too.", "Densities of states are of both spins, and are converged to about 5%, except beside narrow peaks and in dips. Those at the Fermi level are averaged over about 0.1 eV, so beside a steep edge they take in its tail.", "The rest of the states lies in shells that aren't named, such as most elements' outer s, or in no orbital, as between the atoms. Most metals' empty p shells aren't projected on, so their neighbours' counts and shares take in part of that weight.", "These states are calculated without spin–orbit coupling, which would split Sb 5p and Sn 5p."], "values": {"filled_shells": {"Pd 4d": {"electrons_per_atom": 9.4, "centre_eV": -3.34, "lower_mark_eV": -5.3, "upper_mark_eV": -1.8}, "Sn 5s": {"electrons_per_atom": 1.4, "centre_eV": -8.39, "lower_mark_eV": -10.1, "upper_mark_eV": -2.1}, "Sn 5p": {"electrons_per_atom": 2.6, "centre_eV": -4.2, "lower_mark_eV": -6.8, "upper_mark_eV": -1.0}, "Sb 5s": {"electrons_per_atom": 1.6, "centre_eV": -10.27, "lower_mark_eV": -12.1, "upper_mark_eV": -2.6}, "Sb 5p": {"electrons_per_atom": 3.2, "centre_eV": -4.68, "lower_mark_eV": -6.7, "upper_mark_eV": -1.1}}, "states_at_the_fermi_level_per_eV_per_atom": 0.32, "mean_states_per_eV_per_atom_in_ranges_from_the_fermi_level": {"−1.5 to 0 eV": 0.37, "−0.3 to 0 eV": 0.27, "0 to 0.3 eV": 0.44, "0 to 1.5 eV": 0.37}, "shares_at_the_fermi_level_percent": {"Pd 4d": 42, "Sb 5p": 24, "Sn 5p": 14, "Sb 5s": 7, "Sn 5s": 1, "the rest": 11}, "states_at_the_fermi_level_per_eV_per_atom_of_its_element": {"Pd 4d": 0.2, "Sn 5s": 0.025, "Sn 5p": 0.41, "Sb 5s": 0.1, "Sb 5p": 0.34}}, "structure": {"cell": {"a": 7.457, "c": 3.213}, "sites": [["Pd", "3f", 0.3712, 0, 0], ["Pd", "3g", 0.7051, 0, 0.5], ["Sn", "1a", 0, 0, 0], ["Sb", "2d", "1/3", "2/3", 0.5]], "relaxed_in": "r²SCAN", "starting_structure": "a calculated one from the Alexandria database"}, "ground_state": {"method": "r²SCAN", "program": "our DFT code", "energy_above_hull_meV_per_atom": 17, "magnetic_order": "none"}, "notes_on_the_results": {"notes": ["Within 1.5 eV of the Fermi level the density of states, per eV and atom and averaged over about 0.1 eV, is highest (0.82) at −1.40 eV. Within 1.5 eV of the Fermi level it is lowest (0.21) at −0.60 eV."]}, "run_times": {"this_property": ["Our DFT code, r²SCAN single point with density of states (9 atoms, 396 k-points, 2,000-point k-mesh for the density of states): 77 s on 4 vCPUs (AMD EPYC)."]}}